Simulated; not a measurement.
{"formula": "RbCoF3", "space_group": "Pm-3m", "property": "altermagnetism and spin splitting", "method": {"name": "r²SCAN+U (U = 2.3 eV on Co)", "program": "dft", "known_error": "Its classing of a given order agreed with a second analysis for all 137 antiferromagnets in our tests, so it is as sure as the calculated order and structure."}, "notes": ["In the calculated order, spins are opposed in all of the Co–Co pairs at 4.12 Å and in none at 5.83 Å. The real crystal's pattern can be another.", "The remaining notes are on the crystal's structure and ground state.", "In our tests on five chlorides and bromides, the gap in r²SCAN with a U was up to 1.5 eV too narrow. We have tested no fluoride, whose gap may be several eV too narrow.", "r²SCAN+U can choose the wrong magnetic order, or give one to a crystal that really has none."], "structure": {"cell": {"a": 4.123}, "sites": [["Rb", "1a", 0, 0, 0], ["Co", "1b", 0.5, 0.5, 0.5], ["F", "3c", 0, 0.5, 0.5]], "relaxed_in": "r²SCAN+U (U = 2.3 eV on Co)", "starting_structure": "a calculated one from the Materials Cloud three-dimensional crystals database, as copied in the data set Massive Atomic Diversity"}, "values": {"is_altermagnet": false, "largest_spin_moment_within_a_sphere_μB": 2.64}, "measured": ["Measured on RbCoF3 (phase not stated): ordered moment 3 μB (for Co, 4.2 K)."], "ground_state": {"method": "r²SCAN+U", "program": "dft", "energy_above_hull_meV_per_atom": 0, "magnetic_order": "antiferromagnetic"}, "notes_on_the_results": {"notes": ["It isn't an altermagnet, since a translation takes one spin's atoms to the other's, which makes the two spins' bands the same at every k-point. None of the orders that were searched is one."]}}